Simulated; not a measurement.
{"title": "The resistivity that dilute Mg adds to Ru2Al3", "method": "Plane-wave PAW DFT in our DFT code, at 570 eV with a Fermi–Dirac smearing of 0.1 eV. In a small cell of 80 sites, r²SCAN relaxed each defect from one or more shaken starts with no symmetry, and the lowest end was searched for lower electronic and magnetic states in each functional but LAK, which is run without spin, and only where r²SCAN finds no moment. A moment that gains under 0.01 eV is dropped. That form, and up to two within 0.2 eV of it, were then relaxed with their symmetry held in a large cell of 245 sites at the crystal's own lattice, which chose between them. The resistivity is that of a lone defect in the infinite metal, to all orders in the large cell's self-consistent potential (on 3×3×3 k-points), and is averaged over its equivalent sites and orientations. One at.% is one defect for each 100 of the crystal's atoms. PBEsol, RPBE and LAK take the same structure, scaled to their own volume of the crystal. It's the cold, dilute limit, with no phonons, clusters or Kondo effect, and with no spin–orbit coupling unless that is named.", "our tests": "In our r²SCAN tests on about ten symmetric defects in six good metals, a denser mesh or a smearing of 0.04 eV changed the resistivity by at most 2%, and a cell of half the size by at most 4% (or 5% for one very weak scatterer). On 28 impurities' places, about twice as many fresh starts of the same kinds found nothing lower by more than about 0.01 eV, but other kinds of start often did. The functionals' spread is no bound on the error. Where H, B, C, N, O, F, P, S, Cl or Ar stands for a host atom, it was also searched from farther off that site. That found a lower form or pair at about one site in five, as their records say. Other guests had that search only in a few roomy hosts. About 600 of the searched sites also had a wider search in VASP, which led to a still lower form or pair at about 4% of them, so some of the rest probably have one too.", "lab check": "This method passed its lab check on elemental metals. The main method differed from the measured residual resistivities of 67 solutes and vacancies, in 12 elemental metals, by 30% on average, where our limit for passing is 35%. The 6 vacancies were off by a factor of 1.6 on average (5 too high), and the 12 solutes in cobalt by a factor of 1.6 on average (11 too low). The worst was a magnetic solute, too low by a factor of 4.9 in r²SCAN, but within a quarter in three other functionals. The main method differed from 6 less certain values, among them Ru's only two, by a factor of 2.3 on average. We found no measurement for Rh, Ir or a compound.", "host": {"formula": "Ru2Al3", "structure": "Os2Al3 type", "space group": "I4/mmm (139)", "a, b and c in r²SCAN, Å": [3.077, 3.077, 14.289]}, "defects": [{"defect": "Mg on the Al site 2a", "the added resistivity in the dilute limit, in µΩ·cm per at.%, as a mean over directions": {"r²SCAN": 2.05, "PBEsol": 1.92, "RPBE": 1.95, "LAK": 2.18}, "the methods' range, as % of their mean": 13, "that resistivity along each axis, in r²SCAN": {"a": 0.601, "c": 4.94}, "that resistivity from the small cell, in r²SCAN": {"relaxed": 2.11, "with the host's atoms left on their sites": 2.67}, "the relaxed defect, in r²SCAN": {"nearest atoms' distances from it, Å (and those of their sites in the perfect crystal)": ["8 Ru at 2.69 (2.65)", "2 Al at 2.77 (2.77)", "4 Al at 3.06 (3.08)"], "largest move of a host atom, Å": 0.05, "swelling of the crystal at a fixed number of sites, Å³, from the stress": 3.5, "Bader charge, e": 1.61, "host atoms' median Bader charges, e": {"Ru": -2.95}}, "search": {"starts": 1}}, {"defect": "Mg on the Al site 4e", "the added resistivity in the dilute limit, in µΩ·cm per at.%, as a mean over directions": {"r²SCAN": 4.27, "PBEsol": 4.05, "RPBE": 4.14, "LAK": 4.52}, "the methods' range, as % of their mean": 11, "that resistivity along each axis, in r²SCAN": {"a": 2.07, "c": 8.68}, "that resistivity from the small cell, in r²SCAN": {"relaxed": 4.4, "with the host's atoms left on their sites": 3.89}, "the relaxed defect, in r²SCAN": {"nearest atoms' distances from it, Å (and those of their sites in the perfect crystal)": ["4 Ru at 2.59 (2.52)", "4 Al at 2.71 (2.69)", "1 Al at 2.80 (2.79)", "1 Ru at 2.91 (2.84)", "4 Al at 3.05 (3.08)"], "largest move of a host atom, Å": 0.07, "swelling of the crystal at a fixed number of sites, Å³, from the stress": 3.1, "Bader charge, e": 1.59, "host atoms' median Bader charges, e": {"Ru": -2.96}}, "search": {"starts": 1}}, {"defect": "Mg on the Ru site", "the added resistivity in the dilute limit, in µΩ·cm per at.%, as a mean over directions": {"r²SCAN": 31.8, "PBEsol": 31.3, "RPBE": 32.1, "LAK": 32.6}, "the methods' range, as % of their mean": 4, "that resistivity along each axis, in r²SCAN": {"a": 20.8, "c": 53.8}, "that resistivity from the small cell, in r²SCAN": {"relaxed": 33.3, "with the host's atoms left on their sites": 36.9}, "the relaxed defect, in r²SCAN": {"nearest atoms' distances from it, Å (and those of their sites in the perfect crystal)": ["4 Al at 2.71 (2.60)", "4 Al at 2.74 (2.56)", "1 Ru at 2.78 (2.86)", "4 Ru at 3.02 (3.08)", "1 Al at 3.13 (3.03)"], "largest move of a host atom, Å": 0.18, "distance from the site's middle, Å": 0.16, "swelling of the crystal at a fixed number of sites, Å³, from the stress": 6.9}, "search": {"starts": 1}}], "where it sits": {"about": "Each place's energy over the lowest one's, in eV, with any host atom that it replaces returned to the crystal. Vibrations are left out, and this doesn't say how much dissolves. The energies depend on the host's chemical potentials, and are given at the two outer bounds, where one of its own point defects costs nothing. A compound that forms a second phase first can stop an eV or more short of either. A functional is left out if those defects lack it, or if in it they would form by themselves. A place that is lowest at both bounds is lowest at any composition, and otherwise these don't settle it.", "at the bound that is rich in Ru": {"on the Al site 2a": {"r²SCAN": 0.04, "PBEsol": 0.06, "RPBE": 0.0}, "on the Al site 4e": {"r²SCAN": 0.0, "PBEsol": 0.0, "RPBE": 0.0}, "on the Ru site": {"r²SCAN": 2.63, "PBEsol": 2.74, "RPBE": 2.6}}, "at the bound that is rich in Al": {"on the Al site 2a": {"r²SCAN": 0.96, "PBEsol": 0.95, "RPBE": 0.86}, "on the Al site 4e": {"r²SCAN": 0.93, "PBEsol": 0.9, "RPBE": 0.86}, "on the Ru site": {"r²SCAN": 0.0, "PBEsol": 0.0, "RPBE": 0.0}}, "halfway between those": {"on the Al site 2a": {"r²SCAN": 0.04, "PBEsol": 0.06, "RPBE": 0.0}, "on the Al site 4e": {"r²SCAN": 0.0, "PBEsol": 0.0, "RPBE": 0.0}, "on the Ru site": {"r²SCAN": 0.85, "PBEsol": 0.92, "RPBE": 0.87}}}, "series": ["The resistivity of Mg in place of an atom in conductors for wiring", "The resistivity of foreign atoms on the Al site 2a of Ru2Al3", "The resistivity of foreign atoms on the Al site 4e of Ru2Al3", "The resistivity of foreign atoms on the Ru site of Ru2Al3"], "structures, in r²SCAN": {"crystal": {"primitive vectors, Å": [[0.0, -3.0769, 0.0], [-3.0769, 0.0, 0.0], [1.5385, -1.5385, -7.1445]], "atoms, Å": ["Al 0 0 0", "Al 0 -3.0769 -2.7707", "Al -1.5385 -1.5385 -4.3738", "Ru 0 -3.0769 -5.6326", "Ru -1.5385 -1.5385 -1.5119"], "supercell, in primitive vectors": [[-1, 1, 2], [4, 3, -1], [-3, 3, -1]]}, "Mg on the Al site 2a": {"place in the crystal, Å": [0.0, 0.0, 0.0], "nearest atoms, from there": ["Mg 0 0 0", "Ru -1.562 -1.562 1.543", "Ru -1.562 -1.562 -1.543", "Ru 1.562 -1.562 -1.543", "Ru 1.562 1.562 1.543", "Ru 1.562 1.562 -1.543", "Ru -1.562 1.562 1.543", "Ru -1.562 1.562 -1.543", "Ru 1.562 -1.562 1.543", "Al 0 0 -2.768", "Al 0 0 2.768", "Al 0 -3.063 0", "Al -3.063 0 0", "Al 3.063 0 0", "Al 0 3.063 0", "Al 0 -3.086 2.774", "Al -3.086 0 -2.774", "Al -3.086 0 2.774", "Al 0 -3.086 -2.774", "Al 3.086 0 2.774", "Al 0 3.086 -2.774", "Al 0 3.086 2.774", "Al 3.086 0 -2.774", "Al 3.081 -3.081 0", "Al -3.081 3.081 0", "Al -3.081 -3.081 0", "Al 3.081 3.081 0"]}, "Mg on the Al site 4e": {"place in the crystal, Å": [0.0, -3.077, -2.771], "nearest atoms, from there": ["Mg 0 0 -0.021", "Ru 1.567 -1.567 1.315", "Ru -1.567 -1.567 1.315", "Ru -1.567 1.567 1.315", "Ru 1.567 1.567 1.315", "Al 1.545 -1.545 -1.629", "Al -1.545 -1.545 -1.629", "Al -1.545 1.545 -1.629", "Al 1.545 1.545 -1.629", "Al 0 0 2.775", "Ru 0 0 -2.926", "Al 0 -3.051 0.024", "Al -3.051 0 0.024", "Al 3.051 0 0.024", "Al 0 3.051 0.024", "Al 3.084 0 2.785", "Al 0 -3.084 2.785", "Al 0 3.084 2.785", "Al -3.084 0 2.785", "Ru 0 -3.075 -2.874", "Ru -3.075 0 -2.874", "Ru 3.075 0 -2.874", "Ru 0 3.075 -2.874", "Al 3.075 -3.075 0.005", "Al -3.075 3.075 0.005", "Al -3.075 -3.075 0.005", "Al 3.075 3.075 0.005"]}, "Mg on the Ru site": {"place in the crystal, Å": [0.0, -3.077, -5.633], "nearest atoms, from there": ["Mg 0 0 -0.164", "Al 1.598 -1.598 1.331", "Al -1.598 -1.598 1.331", "Al -1.598 1.598 1.331", "Al 1.598 1.598 1.331", "Al 1.654 1.654 -1.583", "Al 1.654 -1.654 -1.583", "Al -1.654 -1.654 -1.583", "Al -1.654 1.654 -1.583", "Ru 0 0 -2.942", "Al 0 0 2.968", "Ru 0 -3.011 -0.003", "Ru -3.011 0 -0.003", "Ru 3.011 0 -0.003", "Ru 0 3.011 -0.003", "Al 0 -3.076 2.885", "Al -3.076 0 2.885", "Al 3.076 0 2.885", "Al 0 3.076 2.885", "Ru 0 -3.078 -3.022", "Ru -3.078 0 -3.022", "Ru 3.078 0 -3.022", "Ru 0 3.078 -3.022", "Ru 3.081 -3.081 -0.003", "Ru -3.081 3.081 -0.003", "Ru -3.081 -3.081 -0.003", "Ru 3.081 3.081 -0.003"]}}, "run_times": ["r²SCAN relaxation of the perfect crystal in our DFT code (5 atoms): 13 s on 8 vCPUs (AMD EPYC).", "r²SCAN relaxations from several starts, without symmetry, in our DFT code, 3 runs (80 atoms): 586 to 1,582 s each on 16 vCPUs (Intel Xeon).", "r²SCAN search for lower electronic states in our DFT code, 3 runs (80 atoms): 407 to 472 s each on 16 vCPUs (AMD EPYC, Intel Xeon).", "PBEsol stresses of the perfect crystal, for its volume, in our DFT code (5 atoms): 23 s on 8 vCPUs (AMD EPYC).", "PBEsol search for lower electronic states in our DFT code, 3 runs (80 atoms): 135 to 291 s each on 16 vCPUs (AMD EPYC, AMD EPYC 9R45, Intel Xeon).", "RPBE stresses of the perfect crystal, for its volume, in our DFT code (5 atoms): 24 s on 8 vCPUs (AMD EPYC).", "RPBE search for lower electronic states in our DFT code, 3 runs (80 atoms): 183 to 450 s each on 16 vCPUs (AMD EPYC, AMD EPYC 9755, Intel Xeon 6975P-C).", "r²SCAN relaxation in our DFT code, 3 runs (245 atoms): 210 to 675 s each on 16 vCPUs (AMD EPYC 9755, Intel Xeon 6975P-C).", "r²SCAN residual resistivity in our DFT code, 9 runs (80 to 245 atoms): 88 to 883 s each on 16 vCPUs (AMD EPYC 9755, AMD EPYC 9R45, Intel Xeon, Intel Xeon 6975P-C).", "PBEsol residual resistivity in our DFT code, 3 runs (245 atoms): 371 to 610 s each on 16 vCPUs (Intel Xeon 6975P-C).", "RPBE residual resistivity in our DFT code, 3 runs (245 atoms): 593 to 1,016 s each on 16 vCPUs (Intel Xeon, Intel Xeon 6975P-C).", "LAK stresses of the perfect crystal, for its volume, in our DFT code (5 atoms): 39 s on 8 vCPUs (AMD EPYC).", "LAK residual resistivity in our DFT code, 3 runs (245 atoms): 523 to 713 s each on 16 vCPUs (AMD EPYC 9755, Intel Xeon).", "r²SCAN single point on the perfect supercell in our DFT code, 2 runs (80 to 245 atoms): 13 to 44 s each on 16 vCPUs (AMD EPYC).", "PBEsol single point on the perfect supercell in our DFT code (245 atoms): 29 s on 16 vCPUs (AMD EPYC).", "RPBE single point on the perfect supercell in our DFT code (245 atoms): 34 s on 16 vCPUs (AMD EPYC).", "r²SCAN stresses of the perfect crystal, for its volume, in our DFT code (5 atoms): 41 s on 8 vCPUs (AMD EPYC)."]}